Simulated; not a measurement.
{"formula": "TaPd5Al4", "space_group": "P4/mmm", "property": "relaxed structure and formation energy", "method": {"name": "r²SCAN", "program": "dft", "known_error": "On alloys and other crystals with few anions or none in our tests, it missed measured formation enthalpies by 0.05 eV per atom and volumes by 1.5% on average. Its competing phases and elements may have used any of our builds. Put on one zero, their energies agreed within 0.13 meV per atom in nine of ten, but about one magnetic run in fifty ended in another state."}, "notes": ["A learned potential took the relaxation's first steps, and DFT finished it. No distortion of lower symmetry was looked for, except any that an order of spins or orbitals brings, so the crystal may be unstable against one.", "The values with spin–orbit coupling rest on a further run, with no atom moved. All the others leave it out.", "The hull is built from a list of measured and predicted phases of these elements, in the same method. Most of those were relaxed by a learned potential and then loosely by DFT, which in a few left the potential's cell as it was.", "In our tests the cohesive energies of 22 transition metals missed by 0.4 eV per atom on average, and a compound carries its elements' errors in proportion.", "The states at the Fermi level are averaged over about 0.1 eV.", "A label such as Pd1 counts that element's sites, in the structure's order.", "The formation energy is relative to bcc Ta, fcc Pd (ferromagnetic in r²SCAN, unlike the real metal; the moments lower that metal by about 10 meV per Pd atom) and fcc Al.", "Our list of phases has no other structure of this formula, so none was compared."], "structure": {"cell": {"a": 2.967, "c": 16.533}, "sites": [["Ta", "1a", 0, 0, 0], ["Pd", "1d", 0.5, 0.5, 0.5], ["Pd", "2h", 0.5, 0.5, 0.1181], ["Pd", "2h", 0.5, 0.5, 0.307], ["Al", "2g", 0, 0, 0.2107], ["Al", "2g", 0, 0, 0.4037]], "relaxed_in": "r²SCAN", "before_relaxation": {"source": "a calculated one from the Alexandria database", "space_group": "P4/mmm", "cell": {"a": 3.007, "c": 16.498}, "sites": [["Ta", "1a", 0, 0, 0], ["Pd", "1d", 0.5, 0.5, 0.5], ["Pd", "2h", 0.5, 0.5, 0.118], ["Pd", "2h", 0.5, 0.5, 0.3071], ["Al", "2g", 0, 0, 0.2108], ["Al", "2g", 0, 0, 0.4044]]}}, "values": {"formation_energy_eV_per_atom": -0.755, "energy_above_hull_meV_per_atom": 61, "cohesive_energy_eV_per_atom": 5.04, "band_gap_eV": 0.0, "states_at_fermi_level_per_eV_per_atom": 0.41, "unenhanced_sommerfeld_coefficient_mJ_per_K2_per_mol_of_atoms": 0.97, "density_g_per_cm3": 9.37, "volume_Å3_per_atom": 14.55, "magnetic_order": "none", "formation_energy_with_spin_orbit_eV_per_atom": -0.752, "band_gap_with_spin_orbit_eV": 0.0, "states_at_fermi_level_with_spin_orbit_per_eV_per_atom": 0.42, "dimensions_of_bonding": 3, "is_polar": false, "nearest_neighbours_Å": {"Pd–Al": 2.6, "Ta–Pd": 2.87}, "neighbours": {"Ta": "8 Pd at 2.87 Å and 4 Ta at 2.97 Å [cuboctahedron]", "Pd1": "8 Al at 2.63 Å and 4 Pd at 2.97 Å", "Pd2": "4 Al at 2.60 Å, 4 Ta at 2.87 Å and 4 Pd at 2.97 Å", "Pd3": "8 Al (4 at 2.63 and 4 at 2.64 Å) and 4 Pd at 2.97 Å", "Al1": "8 Pd (4 at 2.60 and 4 at 2.63 Å) and 4 Al at 2.97 Å", "Al2": "8 Pd (4 at 2.63 and 4 at 2.64 Å) and 4 Al at 2.97 Å"}, "shortest_distances_of_other_pairs_Å": {"Ta–Al": 3.48}, "lowest_mixture_of_other_formulas": [{"formula": "PdAl", "space_group": "P2_13", "share_of_atoms": 0.8, "formation_energy_eV_per_atom": -0.926, "structure_is_from": "the Materials Project"}, {"formula": "TaPd", "space_group": "P4/nmm", "share_of_atoms": 0.2, "formation_energy_eV_per_atom": -0.374, "structure_is_from": "the Materials Project"}], "energy_above_that_mixture_meV_per_atom": 61}, "notes_on_the_results": {"notes": ["No lower state came from starting with parallel or opposed spins."]}, "run_times": {"relaxation_and_ground_state": ["The learned potential PET-MAD, first guess at the structure, which DFT may not use (10 atoms): 12 s on 4 vCPUs (Intel Xeon).", "r²SCAN single point, 6 runs (10 atoms): from 10 s (64 k-points, spin-polarised) to 22 s (288 k-points, spin-polarised, light settings) on 4 vCPUs (AMD EPYC), summing to 96 s.", "r²SCAN single point, 4 runs (20 atoms, 144 k-points, spin-polarised, light settings): 11 to 20 s each on 16 vCPUs (AMD EPYC), summing to 61 s.", "r²SCAN relaxation, 2 runs (10 atoms, 5 steps): 11 s (324 k-points) and 11 s (576 k-points) on 16 vCPUs (AMD EPYC).", "r²SCAN single point with band energies (10 atoms, 507 k-points, bands at 169 k-points): 10 s on 16 vCPUs (AMD EPYC).", "r²SCAN single point with density of states (10 atoms, 162 k-points, 1,296-point k-mesh for the density of states): 21 s on 4 vCPUs (AMD EPYC).", "r²SCAN+SOC single point with density of states (10 atoms, 162 k-points, 1,296-point k-mesh for the density of states): 21 s on 16 vCPUs (AMD EPYC).", "Together these used 39 vCPU-minutes."]}}